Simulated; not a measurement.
{"formula": "La2PH2I", "space_group": "P-3m1", "property": "band gap", "method": {"name": "HSE06, without phonons or spin–orbit coupling, but for the values that name the coupling", "program": "dft", "known_error": "In our tests on 150 semiconductors to which it gave 1 to 4 eV, HSE06 missed the measured gap by 0.3 eV on average, and was up to about 1 eV too narrow in ionic ones."}, "notes": ["The change that spin–orbit coupling makes to the gap is from HSE06 made self-consistent with it."], "values": {"band_gap_eV": 1.76, "gap_type": "indirect", "valence_top_at": "Γ", "conduction_bottom_at": "M", "least_direct_gap_eV": 2.13, "least_direct_gap_at": "Γ", "band_gap_with_spin_orbit_eV": 1.76, "least_direct_gap_with_spin_orbit_eV": 2.12}, "structure": {"cell": {"a": 4.159, "c": 8.663}, "sites": [["La", "2d", "1/3", "2/3", 0.2056], ["P", "1a", 0, 0, 0], ["H", "2d", "1/3", "2/3", 0.7621], ["I", "1b", 0, 0, 0.5]], "relaxed_in": "r²SCAN", "starting_structure": "a calculated one from the Alexandria database"}, "ground_state": {"method": "r²SCAN", "program": "dft", "energy_above_hull_meV_per_atom": 2, "band_gap_eV": 1.6, "band_gap_with_spin_orbit_eV": 1.6, "magnetic_order": "none"}, "run_times": {"this_property": ["HSE06 single point, 2 runs (6 atoms): 6 s (36 k-points) and 8 s (72 k-points) on 16 vCPUs (Intel Xeon).", "HSE06+SOC single point (6 atoms, 36 k-points): 17 s on 16 vCPUs (Intel Xeon).", "Together these used 8.3 vCPU-minutes."]}}